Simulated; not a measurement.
{"property": "how strain changes a point defect's energies", "host": "zinc-blende CdTe", "formula": "CdTe", "defect": "P on a site of Te paired with P on a site of Te", "symbol": "P_Te–P_Te", "method": "Plane-wave PAW DFT, in a supercell of 256 sites with one k-point away from Γ, Gaussian smearing of 0.01 eV and no symmetry, at 0 K and without vibrations, dispersion or spin–orbit coupling. Each charge starts from its own lowest site, structure and spin, which a search of many sites, rebonded shapes and random moves had found in r²SCAN and HSE06, without strain and with an older build. Other low shapes or spins were tried again here, and any that came lower was taken. HSE06 relaxed the atoms to 0.005 eV/Å without strain, and to 0.01 at each strain of the series. DD-r²SCAN and r²SCAN each moved the atoms again, without strain. Each method has its own lattice and elastic constants, and its cutoff's middle is 390 eV in HSE06, 450 eV in DD-r²SCAN and 450 eV in r²SCAN. DD-r²SCAN is a dielectric-dependent global hybrid on r²SCAN, whose 13.3% of exact exchange is the inverse of r²SCAN's optical permittivity. Each relaxed cell was searched for lower electronic states, with an open shell's net spin held. A strained one starts from the unstrained structure and magnetic order, so another form may come lower under strain. Dipoles come from the stress less the perfect supercell's, averaged over the defect's own symmetry. Charged formation energies have Kumagai and Oba's correction, with r²SCAN's static permittivity and its slope in the strain. Their dipoles take the band edge's own slope, in place of the program's estimated offset.", "known_error": "Against measurements, and as a share of their mean size, HSE06 missed the volumes of 12 dopants in Si, Ge, GaAs and diamond by 20% on average, the pressure shifts of 16 levels in Si, Ge, GaAs and InP by 19%, and the traceless dipoles of 6 defects in Si and diamond by 26%, with every clear sign right. Most of those levels' shifts are largely the band's own. No other host was checked, and so no oxide or nitride.", "definitions": "Strain and stress are positive in tension. The conventional cell's a lies along x and its b in the plane of x and y, and tensors are listed as xx, yy, zz, yz, xz and xy. The elastic dipole is minus the formation energy's slope in the strain, with the atoms' chemical potentials fixed. The relaxation volume is that energy's slope in the pressure, where 1 Å³ is 6.24 meV/GPa. It's the crystal's change of volume at a fixed number of sites. An atom's listed neighbours are only its nearest, and may leave out bonds that are over about a tenth longer. A charged defect's values depend on where its electrons go, and have the Fermi level tied to the valence band's top unless they name the conduction band. Where a strain splits either edge, dipoles and slopes take its mean, while the series takes the highest valence state and the lowest conduction one. Under biaxial strain the crystal is a film on the named plane with a free face, and under uniaxial stress a bar along the named direction with free sides, both by linear elasticity. Slopes are for the printed orientation under each equivalent plane or direction. The series takes at each sign the one that lowers the energy most, as if the defect could turn. Each charge is oriented and turned by itself, so the difference of two charges' printed slopes needn't be a level's.", "notes": ["At the charge -2: In the search this pair lay above its separated parts at every Fermi level, so it isn't bound, and would last only while they can't move."], "host_crystal": {"space_group": "F-43m", "a_b_c_Å": {"HSE06": [6.564, 6.564, 6.564], "DD-r²SCAN": [6.542, 6.542, 6.542], "r²SCAN": [6.557, 6.557, 6.557]}, "volume_per_atom_Å3": {"HSE06": 35.35, "DD-r²SCAN": 34.99, "r²SCAN": 35.25}, "bulk_modulus_GPa": {"HSE06": 40, "DD-r²SCAN": 42, "r²SCAN": 40}, "elastic_constants_in_HSE06_GPa": {"C11": 52, "C12": 33, "C44": 20}, "band_gap_eV": {"HSE06": 1.5, "DD-r²SCAN": 1.83, "r²SCAN": 1.17}, "gap_under_pressure_meV_per_GPa": {"HSE06": 86.0, "DD-r²SCAN": 83.7, "r²SCAN": 79.7}, "dipole_to_add_per_unit_charge_for_the_conduction_band_in_HSE06_eV": [3.4, 3.4, 3.4, 0.0, 0.0, 0.0]}, "states": [{"charge": 2, "net_spin_μB": 0, "structure_in_HSE06": {"point_group_within_0.04_Å": "1", "in_words": "One P lies between the sites, with 1 P at 2.21 Å and 3 Cd at 2.51 to 2.62 Å. One P lies between the sites, with 1 P at 2.21 Å, 1 Te at 2.54 Å, 1 Cd at 2.57 Å and 1 Cd at 2.74 Å. A site of Te, which in the perfect crystal has 4 neighbours at a mean 2.84 Å, is empty, with 3 Cd at 2.66 to 2.70 Å and 1 Cd at 3.56 Å from its middle. A site of Te, which in the perfect crystal has 4 neighbours at a mean 2.84 Å, is empty, with 2 Cd at 2.78 to 2.92 Å, 1 Cd at 3.32 Å and 1 Cd at 3.57 Å from its middle. The host's other largest moves are Cd by 0.72 Å, Cd by 0.72 Å, Te by 0.56 Å and Cd by 0.53 Å.", "nearest_atoms_Å": ["P -0.70 -0.03 -0.78", "P 0.50 -0.94 0.85", "Cd -0.16 2.38 -0.34", "Te -1.06 -2.88 1.33", "Cd 0.07 -0.85 3.38", "Cd -2.97 -1.09 -0.07", "Cd 0.15 -1.13 -3.00", "Cd 3.00 -1.53 -0.10", "Cd 3.78 2.56 3.66", "Cd -3.58 2.56 -3.74"]}, "Bader_charges_and_volumes_in_HSE06": "P -0.55 e and 29.7 Å³; P -0.41 e and 27.4 Å³; the perfect host's Cd +0.63 e and 24.9 Å³; the perfect host's Te -0.63 e and 45.7 Å³", "elastic_dipole_eV": {"HSE06": [3.4, 9.2, 6.0, 2.6, 0.1, -2.8], "DD-r²SCAN": [2.7, 8.5, 5.5, 3.0, 0.1, -3.0], "r²SCAN": [2.3, 7.9, 5.1, 3.0, 0.3, -3.1]}, "relaxation_volume_Å3": {"HSE06": 25.2, "DD-r²SCAN": 21.4, "r²SCAN": 20.2}, "relaxation_volume_with_the_Fermi_level_at_the_conduction_band_Å3": {"HSE06": 52.7, "DD-r²SCAN": 48.2, "r²SCAN": 45.8}, "slopes_of_the_formation_energy": {"meV_per_%_of_biaxial_strain": {"(0 0 1)": {"HSE06": -49, "DD-r²SCAN": -38, "r²SCAN": -32}, "(0 1 0)": {"HSE06": 26, "DD-r²SCAN": 32, "r²SCAN": 32}, "(1 0 0)": {"HSE06": -108, "DD-r²SCAN": -104, "r²SCAN": -99}}, "meV_per_%_of_strain_under_uniaxial_stress": {"[1 1 0]": {"HSE06": 4, "DD-r²SCAN": 11, "r²SCAN": 14}, "[1 -1 0]": {"HSE06": -53, "DD-r²SCAN": -49, "r²SCAN": -47}, "[1 0 -1]": {"HSE06": 14, "DD-r²SCAN": 17, "r²SCAN": 19}, "[0 1 1]": {"HSE06": -80, "DD-r²SCAN": -82, "r²SCAN": -80}, "[0 1 -1]": {"HSE06": -27, "DD-r²SCAN": -22, "r²SCAN": -20}, "[1 0 1]": {"HSE06": 12, "DD-r²SCAN": 14, "r²SCAN": 13}}}}, {"charge": 1, "net_spin_μB": 1, "structure_in_HSE06": {"point_group_within_0.04_Å": "mm2", "in_words": "One P lies between the sites, with 1 P at 2.16 Å and 3 Cd at 2.62 to 2.67 Å. A second has the same distances. A site of Te, which in the perfect crystal has 4 neighbours at a mean 2.84 Å, is empty, with 2 Cd at 2.77 Å, 1 Cd at 2.94 Å and 1 Cd at 3.53 Å from its middle. A second has the same distances. The host's other largest moves are Cd by 0.69 Å, Cd by 0.69 Å, Te by 0.31 Å and Te by 0.31 Å. The largest moments, in μB, are 0.32 on P, 0.32 on P and 0.12 on Cd.", "nearest_atoms_Å": ["P 0.32 0.76 -0.76", "P 0.32 -0.76 0.76", "Cd 1.31 -3.02 -0.12", "Cd 1.31 3.02 0.12", "Cd 1.31 0.12 3.02", "Cd 1.31 -0.12 -3.02", "Cd -2.12 0.00 0.00", "Cd -2.37 -3.67 3.67", "Cd -2.37 3.67 -3.67", "Te 3.26 1.71 1.71", "Te 3.26 -1.71 -1.71"]}, "Bader_charges_and_volumes_in_HSE06": "P -0.50 e and 30.6 Å³; P -0.50 e and 30.6 Å³", "elastic_dipole_eV": {"HSE06": [4.0, 0.6, 0.6, 0.9, 0.0, 0.0], "DD-r²SCAN": [3.7, 0.3, 0.3, 1.3, 0.0, 0.0], "r²SCAN": [3.3, 0.1, 0.1, 1.3, 0.0, 0.0]}, "relaxation_volume_Å3": {"HSE06": 6.9, "DD-r²SCAN": 5.4, "r²SCAN": 4.6}, "relaxation_volume_with_the_Fermi_level_at_the_conduction_band_Å3": {"HSE06": 20.6, "DD-r²SCAN": 18.8, "r²SCAN": 17.4}, "slopes_of_the_formation_energy": {"meV_per_%_of_biaxial_strain": {"(0 0 1), (0 1 0)": {"HSE06": -38, "DD-r²SCAN": -36, "r²SCAN": -33}, "(1 0 0)": {"HSE06": 40, "DD-r²SCAN": 44, "r²SCAN": 43}}, "meV_per_%_of_strain_under_uniaxial_stress": {"[1 1 0], [1 -1 0], [1 0 -1], [1 0 1]": {"HSE06": -19, "DD-r²SCAN": -18, "r²SCAN": -17}, "[0 1 1]": {"HSE06": 11, "DD-r²SCAN": 9, "r²SCAN": 9}, "[0 1 -1]": {"HSE06": 29, "DD-r²SCAN": 35, "r²SCAN": 35}}}}, {"charge": -2, "net_spin_μB": 0, "structure_in_HSE06": {"point_group_within_0.04_Å": "mm2", "in_words": "One P has 4 Cd at 2.51 to 2.54 Å, and lies on a site of Te, which in the perfect crystal has 4 neighbours at a mean 2.84 Å. A second has the same distances. The host's other largest moves are Cd by 0.43 Å, Cd by 0.39 Å, Cd by 0.39 Å and Cd by 0.35 Å.", "nearest_atoms_Å": ["P 1.59 0.00 1.59", "P -1.59 0.00 -1.59", "Cd 3.04 1.44 3.04", "Cd -3.04 1.44 -3.04", "Cd -3.05 -1.48 -0.19", "Cd 3.05 -1.48 0.19", "Cd 0.19 -1.48 3.05", "Cd -0.19 -1.48 -3.05", "Cd 0.00 1.19 0.00"]}, "Bader_charges_and_volumes_in_HSE06": "P -0.85 e and 31.9 Å³; P -0.85 e and 31.9 Å³", "elastic_dipole_eV": {"HSE06": [-11.0, -10.7, -11.0, 0.0, -0.3, 0.0], "DD-r²SCAN": [-11.6, -11.4, -11.6, 0.0, -0.3, 0.0], "r²SCAN": [-11.5, -11.3, -11.5, 0.0, -0.3, 0.0]}, "relaxation_volume_Å3": {"HSE06": -44.2, "DD-r²SCAN": -44.3, "r²SCAN": -45.5}, "relaxation_volume_with_the_Fermi_level_at_the_conduction_band_Å3": {"HSE06": -71.8, "DD-r²SCAN": -71.1, "r²SCAN": -71.0}, "slopes_of_the_formation_energy": {"meV_per_%_of_biaxial_strain": {"(0 0 1), (1 0 0)": {"HSE06": 75, "DD-r²SCAN": 75, "r²SCAN": 73}, "(0 1 0)": {"HSE06": 80, "DD-r²SCAN": 80, "r²SCAN": 78}}, "meV_per_%_of_strain_under_uniaxial_stress": {"[1 1 0], [1 -1 0], [1 0 -1], [0 1 1], [0 1 -1]": {"HSE06": 37, "DD-r²SCAN": 37, "r²SCAN": 37}, "[1 0 1]": {"HSE06": 43, "DD-r²SCAN": 43, "r²SCAN": 42}}}}], "levels": [{"transition": "(+2/+1)", "notes": ["In r²SCAN it lies outside the gap."], "above_the_valence_band_eV": {"HSE06": 0.18, "DD-r²SCAN": 0.12, "r²SCAN": -0.19}, "growth_of_its_distance_from_the_valence_band_meV_per_GPa": {"HSE06": -114, "DD-r²SCAN": -100, "r²SCAN": -98}, "growth_of_its_distance_from_the_conduction_band_meV_per_GPa": {"HSE06": 200, "DD-r²SCAN": 184, "r²SCAN": 177}}, {"transition": "(+1/-2)", "above_the_valence_band_eV": {"HSE06": 0.56, "DD-r²SCAN": 0.57, "r²SCAN": 0.22}, "growth_of_its_distance_from_the_valence_band_meV_per_GPa": {"HSE06": -106, "DD-r²SCAN": -103, "r²SCAN": -104}, "growth_of_its_distance_from_the_conduction_band_meV_per_GPa": {"HSE06": 192, "DD-r²SCAN": 187, "r²SCAN": 184}}], "agreement_of_the_methods": "Each of the defect's volumes and slopes has 3 methods. Of the 28 that aren't close to zero, they agree on every sign, and their range is a median 12% of the largest size. They agree on the order of the charges' volumes.", "series_in_HSE06": {"hydrostatic_pressure": {"volume_change_%": [-1.5, 0.0, 1.5], "pressure_GPa": [0.61, 0.0, -0.57], "band_gap_eV": [1.552, 1.501, 1.45], "charge_+2": {"change_in_formation_energy_meV": [89, 0, -98], "the_same_at_the_conduction_band_meV": [192, 0, -200], "mean_distance_from_P_to_its_1_nearest_P_Å": [2.208, 2.213, 2.217]}, "charge_+1": {"change_in_formation_energy_meV": [23, 0, -28], "the_same_at_the_conduction_band_meV": [74, 0, -79], "mean_distance_from_P_to_its_1_nearest_P_Å": [2.158, 2.16, 2.162]}, "charge_-2": {"change_in_formation_energy_meV": [-169, 0, 159], "mean_distance_from_P_to_its_4_nearest_Cd_Å": [2.507, 2.518, 2.528]}, "(+2/+1)_above_the_valence_band_eV": [0.116, 0.183, 0.253], "(+1/-2)_above_the_valence_band_eV": [0.496, 0.56, 0.622]}, "biaxial_strain_on_(0 0 1)_unless_another_is_named": {"strain_%": [-2.0, -1.0, 0.0, 1.0, 2.0], "stress_GPa": [-0.88, -0.43, 0.0, 0.41, 0.79], "volume_change_per_unit_strain": 0.7, "band_gap_eV": [1.487, 1.497, 1.501, 1.427, 1.356], "rise_of_the_valence_top_beyond_its_mean_slope_meV": [56, 27, 0, 48, 92], "what_spin–orbit_coupling_would_add_to_that_rise_meV": [2, 1, 0, -23, -43], "charge_+2": {"plane": ["(0 1 0)", "(0 1 0)", null, "(1 0 0)", "(1 0 0)"], "change_in_formation_energy_meV": [45, 24, 0, -15, -44], "the_same_at_the_conduction_band_meV": [18, 17, 0, -162, -333], "mean_distance_from_P_to_its_1_nearest_P_Å": [2.207, 2.21, 2.213, 2.215, 2.217]}, "charge_+1": {"plane": ["(1 0 0)", "(1 0 0)", null, "(0 0 1)", "(0 0 1)"], "change_in_formation_energy_meV": [-32, -15, 0, 8, 9], "the_same_at_the_conduction_band_meV": [-46, -19, 0, -65, -135], "mean_distance_from_P_to_its_1_nearest_P_Å": [2.155, 2.157, 2.16, 2.16, 2.16]}, "charge_-2": {"plane": ["(0 1 0)", "(0 1 0)", null, "(0 0 1)", "(0 0 1)"], "change_in_formation_energy_meV": [-273, -134, 0, -22, -35], "mean_distance_from_P_to_its_4_nearest_Cd_Å": [2.506, 2.512, 2.518, 2.522, 2.527]}, "(+2/+1)_above_the_valence_band_eV": [0.106, 0.143, 0.183, 0.206, 0.236], "(+1/-2)_above_the_valence_band_eV": [0.48, 0.52, 0.56, 0.55, 0.545]}, "uniaxial_stress_along_[1 1 0]_unless_another_is_named": {"strain_%": [-1.0, 0.0, 1.0], "stress_GPa": [-0.42, 0.0, 0.41], "volume_change_per_unit_strain": 0.35, "band_gap_eV": [1.472, 1.501, 1.464], "rise_of_the_valence_top_beyond_its_mean_slope_meV": [40, 0, 24], "what_spin–orbit_coupling_would_add_to_that_rise_meV": [-18, 0, -5], "charge_+2": {"direction": ["[1 0 -1]", null, "[0 1 1]"], "change_in_formation_energy_meV": [63, 0, -33], "the_same_at_the_conduction_band_meV": [6, 0, -107], "mean_distance_from_P_to_its_1_nearest_P_Å": [2.211, 2.213, 2.214]}, "charge_+1": {"direction": ["[0 1 -1]", null, "[1 1 0]"], "change_in_formation_energy_meV": [7, 0, 3], "the_same_at_the_conduction_band_meV": [-21, 0, -34], "mean_distance_from_P_to_its_1_nearest_P_Å": [2.159, 2.16, 2.16]}, "charge_-2": {"direction": ["[1 0 1]", null, "[1 0 -1]"], "change_in_formation_energy_meV": [-122, 0, -11], "mean_distance_from_P_to_its_4_nearest_Cd_Å": [2.514, 2.518, 2.52]}, "(+2/+1)_above_the_valence_band_eV": [0.127, 0.183, 0.219], "(+1/-2)_above_the_valence_band_eV": [0.517, 0.56, 0.555]}}, "run_times": ["r²SCAN relaxation and search for lower states of the perfect supercell, in the DFT code (256 atoms): 874 s on 32 vCPUs (Intel Xeon).", "r²SCAN relaxation, in the DFT code, 5 runs (256 atoms): 508 to 1,655 s each on 32 vCPUs (AMD EPYC 9755, Intel Xeon 6975P-C).", "HSE06 relaxation and search for lower states of the perfect supercell, in the DFT code (256 atoms): 171 s on one H100.", "HSE06 relaxation and search for lower states, in the DFT code, 3 runs (256 atoms): 181 to 228 s each on one H100.", "HSE06 relaxations and searches for lower states under strain of the perfect supercell, in the DFT code, 9 runs (256 atoms): 313 to 651 s each on one H100.", "HSE06 relaxations and searches for lower states under strain, in the DFT code, 3 runs (256 atoms): 1,308 to 1,413 s each on one H100.", "DD-r²SCAN relaxation and search for lower states of the perfect supercell, in the DFT code (256 atoms): 246 s on one H100.", "DD-r²SCAN relaxation and search for lower states, in the DFT code, 3 runs (256 atoms): 259 to 323 s each on one H100.", "r²SCAN relaxation and search for lower states, in the DFT code, 3 runs (256 atoms): 816 to 1,669 s each on 32 vCPUs (AMD EPYC 9755, Intel Xeon 6975P-C)."]}